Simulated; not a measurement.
{"formula": "InSbO4", "space_group": "I4_1md", "property": "electric field gradients and quadrupole couplings", "method": {"name": "r²SCAN", "program": "dft", "known_error": "In our tests on 74 crystals, 83 quadrupole couplings of various elements lay typically 10% from the measured ones, and within 25% four times in five, though small ones can be far off."}, "notes": ["The gradients are for atoms at rest. Vzz is the tensor's principal value of largest size. A coupling is the size of eQVzz/h, for the isotope's tabulated quadrupole moment Q (Stone, IAEA, INDC(NDS)-0833, 2021). A site's number counts its element's sites in the structure's order.", "Spin–orbit coupling is left out, which can move the gradients at and beside In and Sb. In our tests it moved some heavy elements' by next to nothing, and Bi's in Bi₂Se₃ by over half.", "The remaining notes are on the crystal's structure and ground state.", "The gap of an oxide of Zn, Cd, In or tetravalent Sn in r²SCAN is often half the real one."], "caution": "Some of these results are doubtful; see the notes after them.", "values": {"sites": {"In": {"Vzz_1e21_V_per_m2": 11.5, "asymmetry": 0.53, "isotope": "115In", "quadrupole_coupling_size_MHz": 215, "highest_NQR_line_MHz": 35.1}, "Sb": {"Vzz_1e21_V_per_m2": 13.1, "asymmetry": 0.19, "Vzz_axis": "at right angles to c (towards a neighbouring O)", "isotope": "121Sb", "quadrupole_coupling_size_MHz": 172, "highest_NQR_line_MHz": 51.2}, "O1": {"Vzz_1e21_V_per_m2": 10.3, "asymmetry": 0.95, "isotope": "17O", "quadrupole_coupling_size_MHz": 6.37, "highest_NQR_line_MHz": 1.7}, "O2": {"Vzz_1e21_V_per_m2": -11.1, "asymmetry": 0.99, "isotope": "17O", "quadrupole_coupling_size_MHz": 6.87, "highest_NQR_line_MHz": 1.82}}}, "structure": {"cell": {"a": 6.745, "c": 6.471}, "sites": [["In", "4a", 0, 0, 0], ["Sb", "4a", 0, 0, 0.4865], ["O", "8b", 0, 0.1925, 0.2645], ["O", "8b", 0, 0.1928, 0.7264]], "relaxed_in": "r²SCAN", "starting_structure": "a calculated one from the Open Quantum Materials Database"}, "ground_state": {"method": "r²SCAN", "program": "dft", "energy_above_hull_meV_per_atom": 39, "magnetic_order": "none"}, "notes_on_the_results": {"notes": ["By Löwdin's projections, Sb's p orbital along the axis of Vzz holds 0.58 electrons, and the two across it 0.57 each on average. These counts move charge from anions to cations, so they compare only between sites with like neighbours, and to about 0.03 electron. In our tests an imbalance of under 0.2 electron followed the gradient poorly.", "Where the asymmetry is near 1, Vzz's sign and axis say little.", "The remaining notes are on the crystal's structure and ground state.", "The crystal lies 39 meV per atom above another structure of this formula, one from Alexandria in space group P2_1/c."]}, "run_times": {"this_property": ["r²SCAN single point with electric field gradients (12 atoms, 256 k-points): 11 s on 4 vCPUs (AMD EPYC).", "r²SCAN single point (12 atoms, 256 k-points): 10 s on 4 vCPUs (AMD EPYC).", "Together these used 84 vCPU-seconds."]}}